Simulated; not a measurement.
{"formula": "Nb2MoRh", "space_group": "P4/mmm", "property": "electric field gradients and quadrupole couplings", "method": {"name": "r²SCAN", "program": "dft", "known_error": "In our tests on 74 crystals, 83 quadrupole couplings of various elements lay typically 10% from the measured ones, and within 25% four times in five, though small ones can be far off."}, "notes": ["The gradients are for atoms at rest. Vzz is the tensor's principal value of largest size. A coupling is the size of eQVzz/h, for the isotope's tabulated quadrupole moment Q (Stone, IAEA, INDC(NDS)-0833, 2021)."], "caution": "Some of these results are doubtful; see the notes after them.", "values": {"sites": {"Nb": {"Vzz_1e21_V_per_m2": 2.33, "asymmetry": 0.84, "Vzz_axis": "at right angles to c", "isotope": "93Nb", "quadrupole_coupling_size_MHz": 18.0, "highest_NQR_line_MHz": 2.82}, "Mo": {"Vzz_1e21_V_per_m2": -7.33, "asymmetry": 0.0, "isotope": "95Mo", "quadrupole_coupling_size_MHz": 3.9, "highest_NQR_line_MHz": 1.17}, "Rh": {"Vzz_1e21_V_per_m2": 7.66, "asymmetry": 0.0}}}, "structure": {"cell": {"a": 4.473, "c": 3.256}, "sites": [["Nb", "2e", 0, 0.5, 0.5], ["Mo", "1a", 0, 0, 0], ["Rh", "1c", 0.5, 0.5, 0]], "relaxed_in": "r²SCAN", "starting_structure": "a calculated one from the Alexandria database"}, "ground_state": {"method": "r²SCAN", "program": "dft", "energy_above_hull_meV_per_atom": 44, "magnetic_order": "none"}, "notes_on_the_results": {"notes": ["By Löwdin's projections, Nb's d orbitals hold 4.17 electrons, and dxy + dx²−y² − (dxz + dyz)/2 − dz² is +0.16, with z along the axis of Vzz. These counts move charge from anions to cations, so they compare only between sites with like neighbours, and to about 0.03 electron. A positive imbalance makes Vzz more positive, but uneven p orbitals, which aren't counted, often outweigh it.", "At Mo and Rh, a coarser mesh of k-points may change the gradient by up to a quarter, or by 0.04 × 10²¹ V/m² where it is small.", "Where the asymmetry is near 1, Vzz's sign and axis say little."]}, "run_times": {"this_property": ["r²SCAN single point with electric field gradients (4 atoms, 15,876 k-points): 25 s on 16 vCPUs (Intel Xeon).", "r²SCAN single point with electric field gradients (4 atoms, 5,746 k-points): 30 s on 4 vCPUs (Intel Xeon).", "r²SCAN single point (4 atoms, 3,146 k-points): 22 s on 4 vCPUs (Intel Xeon).", "Together these used 10 vCPU-minutes."]}}